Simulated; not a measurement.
{"formula": "SrMg2ZnSn", "space_group": "I4mm", "property": "electric field gradients and quadrupole couplings", "method": {"name": "r²SCAN", "program": "dft", "known_error": "In our tests on 74 crystals, 83 quadrupole couplings of various elements lay typically 10% from the measured ones, and within 25% four times in five, though small ones can be far off."}, "notes": ["The gradients are for atoms at rest. Vzz is the tensor's principal value of largest size. A coupling is the size of eQVzz/h, for the isotope's tabulated quadrupole moment Q (Stone, IAEA, INDC(NDS)-0833, 2021).", "Spin–orbit coupling is left out, which can move the gradients at and beside Sn. In our tests it moved some heavy elements' by next to nothing, and Bi's in Bi₂Se₃ by over half."], "caution": "Some of these results are doubtful; see the notes after them.", "values": {"sites": {"Sr": {"Vzz_1e21_V_per_m2": 3.11, "asymmetry": 0.0, "isotope": "87Sr", "quadrupole_coupling_size_MHz": 23.0, "highest_NQR_line_MHz": 3.83}, "Mg": {"Vzz_1e21_V_per_m2": 0.52, "asymmetry": 0.95, "isotope": "25Mg", "quadrupole_coupling_size_MHz": 2.5, "highest_NQR_line_MHz": 0.666}, "Zn": {"Vzz_1e21_V_per_m2": -3.2, "asymmetry": 0.0, "Vzz_axis": "along c (towards a neighbouring Sn)", "isotope": "67Zn", "quadrupole_coupling_size_MHz": 9.44, "highest_NQR_line_MHz": 2.83}, "Sn": {"Vzz_1e21_V_per_m2": 4.95, "asymmetry": 0.0}}}, "structure": {"cell": {"a": 4.591, "c": 12.258}, "sites": [["Sr", "2a", 0, 0, 0], ["Mg", "4b", 0, 0.5, 0.2484], ["Zn", "2a", 0, 0, 0.6136], ["Sn", "2a", 0, 0, 0.3965]], "relaxed_in": "r²SCAN", "starting_structure": "a calculated one from the Open Quantum Materials Database"}, "ground_state": {"method": "r²SCAN", "program": "dft", "energy_above_hull_meV_per_atom": 63, "magnetic_order": "none"}, "notes_on_the_results": {"notes": ["At Sr, Mg and Sn, a coarser mesh of k-points may change the gradient by up to a quarter, or by 0.04 × 10²¹ V/m² where it is small.", "Where the asymmetry is near 1, Vzz's sign and axis say little."]}, "run_times": {"this_property": ["r²SCAN single point with electric field gradients, 2 runs (5 atoms): 22 s (1,600 k-points) and 27 s (3,087 k-points) on 4 vCPUs (AMD EPYC)."]}}